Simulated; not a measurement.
{"formula": "Sr2ScAlTe5", "space_group": "Cmc2_1", "property": "electric field gradients and quadrupole couplings", "method": {"name": "r²SCAN+rVV10", "program": "dft", "known_error": "In our tests on 74 crystals, 83 quadrupole couplings of various elements lay typically 10% from the measured ones, and within 25% four times in five, though small ones can be far off."}, "notes": ["The gradients are for atoms at rest. Vzz is the tensor's principal value of largest size. A coupling is the size of eQVzz/h, for the isotope's tabulated quadrupole moment Q (Stone, IAEA, INDC(NDS)-0833, 2021). A site's number counts its element's sites in the structure's order.", "Spin–orbit coupling is left out, which can move the gradients at and beside Te. In our tests it moved some heavy elements' by next to nothing, and Bi's in Bi₂Se₃ by over half.", "The remaining notes are on the crystal's structure and ground state.", "The gap in r²SCAN+rVV10 is typically 20 to 30% too narrow, by our tests.", "With spin–orbit coupling a gap in r²SCAN+rVV10 is usually too narrow, so it needn't be nearer the real one than the gap without."], "caution": "Some of these results are doubtful; see the notes after them.", "structure": {"cell": {"a": 4.298, "b": 19.541, "c": 13.684}, "sites": [["Sr", "4a", 0, 0.1199, 0], ["Sr", "4a", 0, 0.127, 0.3622], ["Sc", "4a", 0, 0.2069, 0.6571], ["Al", "4a", 0, 0.4366, 0.2521], ["Te", "4a", 0, 0.0487, 0.6401], ["Te", "4a", 0, 0.2923, 0.0147], ["Te", "4a", 0, 0.308, 0.3111], ["Te", "4a", 0, 0.3523, 0.6787], ["Te", "4a", 0, 0.5008, 0.4148]], "relaxed_in": "r²SCAN+rVV10", "starting_structure": "a calculated one from the Alexandria database"}, "values": {"sites": {"Sr1": {"Vzz_1e21_V_per_m2": 2.78, "asymmetry": 0.91, "isotope": "87Sr", "quadrupole_coupling_size_MHz": 20.5, "highest_NQR_line_MHz": 3.18}, "Sr2": {"Vzz_1e21_V_per_m2": -2.57, "asymmetry": 0.87, "isotope": "87Sr", "quadrupole_coupling_size_MHz": 19.0, "highest_NQR_line_MHz": 2.96}, "Sc": {"Vzz_1e21_V_per_m2": -0.73, "asymmetry": 0.77, "isotope": "45Sc", "quadrupole_coupling_size_MHz": 3.89, "highest_NQR_line_MHz": 0.781}, "Al": {"Vzz_1e21_V_per_m2": -1.24, "asymmetry": 0.63, "Vzz_axis": "towards a neighbouring Te", "isotope": "27Al", "quadrupole_coupling_size_MHz": 4.39, "highest_NQR_line_MHz": 1.23}, "Te1": {"Vzz_1e21_V_per_m2": 22.4, "asymmetry": 0.66}, "Te2": {"Vzz_1e21_V_per_m2": -7.64, "asymmetry": 0.53}, "Te3": {"Vzz_1e21_V_per_m2": 12.4, "asymmetry": 0.29}, "Te4": {"Vzz_1e21_V_per_m2": -6.6, "asymmetry": 0.23}, "Te5": {"Vzz_1e21_V_per_m2": 24.5, "asymmetry": 0.22}}}, "ground_state": {"method": "r²SCAN+rVV10", "program": "dft", "energy_above_hull_meV_per_atom": 16, "magnetic_order": "none"}, "notes_on_the_results": {"notes": ["By Löwdin's projections, Al's p orbital along the axis of Vzz holds 0.65 electrons, and the two across it 0.62 each on average. These counts move charge from anions to cations, so they compare only between sites with like neighbours, and to about 0.03 electron. In our tests an imbalance of under 0.2 electron followed the gradient poorly.", "Where the asymmetry is near 1, Vzz's sign and axis say little."]}, "run_times": {"this_property": ["r²SCAN+rVV10 single point with electric field gradients (18 atoms, 80 k-points): 21 s on 16 vCPUs (AMD EPYC).", "r²SCAN+rVV10 single point (18 atoms, 80 k-points): 42 s on 16 vCPUs (AMD EPYC).", "Together these used 17 vCPU-minutes."]}}